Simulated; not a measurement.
{"formula": "MoS2", "space_group": "P6_3/mmc", "property": "point defect", "of": {"defect": "Al on Mo's site"}, "method": {"name": "HSE06 supercell at one k-point, with the atoms relaxed from where r²SCAN+rVV10 left them after a search in PBEsol, and corrected for its size, with r²SCAN+rVV10's changes of energy in a larger supercell of 114 atoms", "program": "VASP 6.6.1, with our DFT code for the band gap and the permittivities, and pydefect 0.10.1 for the correction", "known_error": "This sort of defect wasn't checked systematically, but donors' levels deeper than 0.1 eV were 0.3 eV from measured ones on average, and anion vacancies' 0.5 eV; those tests had no larger supercell and no relaxation in the hybrid. This method failed a later check on impurities of many sorts, though it would have passed without the cases in Ge. It missed 11 of 52 measured levels, and we allowed at most a fifth. With each missed one put at a band edge, it was off by 17% of the gap on average, and a guess of mid-gap by 24%. That leaves out 54 more, which it hadn't settled or hadn't been run for. Of the 33 in hosts other than Ge it missed 2, and was off by 9%, against that guess's 24%."}, "notes": ["Charges from +1 to −1 were calculated, in a supercell of 54 atoms whose images lie 9.5 Å apart. There, at one mean-value k-point, away from Γ, VASP relaxed 13 defect structures with PBEsol, and then, with r²SCAN+rVV10, the best at each charge that the defect held. A relaxation stops, often at its first step in the second functional, once it is predicted to gain under 4 meV more in the first or 8 meV in the second, and that gain is counted. One that runs out of steps may have up to 50 meV left. The size correction (after Kumagai and Oba) uses a static permittivity of 5.8 to 14.8 by axis.", "No charge more negative than −1 was calculated, though it may reach one, so a level may be missing. This Al has three valence electrons fewer than the Mo that it replaces, so the defect could take electrons as far as a charge of −3, and may well have further acceptor levels. Each charge's spin was chosen at a k-point that splits degenerate levels, and in PBEsol unless another came close there, so a higher one may be the true one. Only the nearest neighbours are listed, so longer bonds may be left out."], "caution": "Some of these results are doubtful; see the notes after them.", "values": {"host_band_gap_eV": 1.45, "stable_charges": [0, -1], "further_charges_may_be_stable": true, "transition_levels": [{"charges": "0/-1", "above_valence_band_eV": 0.39, "below_conduction_band_eV": 1.06}], "capture_of_a_carrier": {"charge_before": 0, "captures": "electron", "zero_phonon_line_eV": 1.06, "relaxation_energy_eV": 0.02, "mean_phonon_energy_meV": null, "huang_rhys_factor": null, "classical_barrier_to_nonradiative_capture_eV": null, "emission_peak_if_radiative_eV": 1.04, "emission_width_at_300_K_eV": 0.08}}, "structure": {"cell": {"a": 3.173, "c": 12.435}, "sites": [["Mo", "2c", "1/3", "2/3", 0.25], ["S", "4f", "1/3", "2/3", 0.6249]], "relaxed_in": "r²SCAN+rVV10", "starting_structure": "a measured one from the Crystallography Open Database"}, "ground_state": {"method": "r²SCAN+rVV10", "program": "our DFT code", "energy_above_hull_meV_per_atom": 0, "magnetic_order": "none"}, "notes_on_the_results": {"notes": ["VASP then relaxed the perfect cell and three of the defect's structures in HSE06, on the same lattice but without dispersion forces. The perfect cell's atoms moved by up to 0.02 Å, which gained 0.19 eV, and the defect's structures were given the same moves beforehand. The valence-band top is the perfect cell's highest level, moved by r²SCAN's step from its k-point to the true top. The gap of 1.45 eV is HSE06's by our DFT code on r²SCAN's structure, less the 0.02 eV by which relaxing narrowed it at the cell's k-point.", "With r²SCAN+rVV10, VASP also relaxed the states that are stable or nearly so in a larger supercell, of 114 atoms whose images lie 13.8 Å apart, and corrected them likewise. That changed their energies by −0.03 eV at 0 and 0.00 eV at −1. HSE06 wasn't run in that cell, and its energies at those charges are given the same changes.", "As the Fermi level rises through the gap, the defect's charge goes from 0 to −1. (0/−1) lies 0.39 eV above the valence-band top and 1.06 eV below the conduction-band bottom. No positive state was found to be stable in the gap.", "Counting from the valence-band top, the study from r²SCAN+rVV10's energies, in HSE06's gap of 1.47 eV on r²SCAN's structure, has (0/−1) at 0.43 eV.", "At a charge of −1, with two unpaired electrons and 81% of the atoms' spin on four Mo, it has 6 S at 2.39 Å, where Mo had 6 S at 2.39 Å. At a charge of 0, with one unpaired electron and 90% of the atoms' spin on six Mo, it has 6 S at 2.40 Å, where Mo had 6 S at 2.39 Å.", "In HSE06 some of the charge is in a band at a charge of +1, so that state is left out.", "The defect's own relaxation in HSE06 gained 0.01 eV at 0 and 0.00 eV at −1.", "At a charge of 0 the defect can capture an electron from the conduction-band bottom, which frees 1.06 eV. The atoms then move, by 0.5 amu^½ Å in mass-weighted distance, and give 0.02 eV to phonons, so the emission peaks at 1.04 eV. They relax too little within the cell for the phonons' energy to be told from noise, but by a classical estimate the band is 0.08 eV wide at half its height at 300 K. As it came, that energy is 37 meV, for a Huang–Rhys factor of 0.6, which is only for information. The two states' parabolas cross 11.5 eV up, which is the classical barrier to capture without light. Any error in HSE06's gap passes into these energies. With so little relaxation the barrier can't be told from noise either. In our one test, HSE06 put the emission of C in GaN 0.6 eV too low.", "In r²SCAN another spin lay about as low at a charge of 0 and −1. The hybrid wasn't run with that spin, so such a charge may be more stable than it seems here.", "The functionals r²SCAN+rVV10 and HSE06 agree that this defect can turn negative (an acceptor level), and that it is stable at a charge of 0 and −1. A level counts here however deep it is, and needn't dope the crystal. Further charges may be stable in each. The one level that can be compared is (0/−1): r²SCAN+rVV10 and HSE06 put it 29% and 27% of the way up their gaps, and differ by 2% of the gap. These results aren't independent: the hybrid starts from r²SCAN+rVV10's structures and spins and tries no other charge, and r²SCAN+rVV10 takes HSE06's band edges. The defect wasn't calculated in DD-RSH-CAM.", "Across a series of dopants on Mo's site in this crystal, r²SCAN+rVV10, HSE06 and DD-RSH-CAM agree on the trend of the levels that all three give as values. Among 20 dopants, 224 pairs of those levels have the same charges and lie at least 5% of the gap apart in some functional, and all three put 224 of these pairs in the same order. That leaves out any level that one of them doesn't settle, on which they may agree less. On whether a dopant can turn positive, negative, both or neither anywhere in the gap, they agree for 19 of the 20 whose stable charges all three give.", "The remaining notes are on the crystal's structure and ground state.", "At its size, the gap in r²SCAN+rVV10 is typically 20 to 40% too narrow, by our tests, and can be under half the real one."]}, "run_times": {"this_property": ["Our DFT code, r²SCAN single point, 2 runs (6 atoms): 4 s (98 k-points) and 9 s (432 k-points) on 4 vCPUs (Intel Xeon).", "Our DFT code, r²SCAN single point with band energies, 4 runs (6 atoms): from 7 s (98 k-points, bands at 8 k-points) to 11 s (98 k-points, bands at 79 k-points) on 4 vCPUs (Intel Xeon), summing to 34 s.", "Our DFT code, HSE06 single point with band energies (6 atoms, 243 k-points, bands at 4 k-points): 47 s on 16 vCPUs (Intel Xeon).", "Our DFT code, r²SCAN DFPT Γ-point phonons, permittivity and Born charges with their ground state (6 atoms, 243 k-points, further k-points of its own for the field's response): 12 s on 16 vCPUs (Intel Xeon).", "pydefect, finite-size charge corrections, 18 runs: 2 to 3 s each on 4 vCPUs (AMD EPYC), summing to 37 s.", "Its runs, timed or not, include those on the perfect crystal, and the semilocal search for the defect's structures."]}}